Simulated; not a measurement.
{"formula": "Rb3Bi3US8", "space_group": "R-3m", "property": "magnetic ground state among collinear orders", "method": {"name": "r²SCAN+rVV10", "program": "dft", "known_error": "On compounds of Ce, Yb and the actinides in our tests, it told rightly whether a magnet has a net moment or is an antiferromagnet in 29 of 41, and gave moments to 30 of 43 that have no magnetic order. Its competing phases and elements may have used any of our builds. Put on one zero, their energies agreed within 0.13 meV per atom in nine of ten, but about one magnetic run in fifty ended in another state."}, "notes": ["The moments are spins alone, and a site's is that within a sphere whose radius is about 0.4 of its atom's shortest bond.", "The values with spin–orbit coupling rest on a further run, with no atom moved and the spins started along c. All the others leave it out. A small change in an actinide's spin doesn't show that the coupling matters little.", "A partly filled 5f shell has several states in r²SCAN, and a calculation can end in one that is up to 0.1 eV per atom above the lowest, with another gap and another ranking of the magnetic orders.", "The moments on uranium are the spins alone, without the orbital moment, which opposes the spin and is usually as large or larger. The real moments on uranium, and their order, may be quite different, or they may vanish.", "r²SCAN puts the filled 5f levels of uranium too high and the empty ones too low, so the real gap may be much wider than r²SCAN's.", "The ground state's band edges weren't searched for again with spin–orbit coupling, so its gap with that may be too wide. The ground state's two gaps alone don't show whether spin–orbit coupling has inverted the bands.", "With spin–orbit coupling a gap in r²SCAN+rVV10 is usually too narrow, unless the bands are inverted, so it needn't be nearer the real one than the gap without.", "The nearest spins form triangles, whose three spins can't all be opposed. So a non-collinear order, which this search leaves out, may be lower."], "caution": "Some of these results are doubtful; see the notes after them.", "values": {"magnetic_order": "antiferromagnetic", "kind_of_order_is_decided_in_this_method": true, "net_moment_μB_per_formula_unit": 0.0, "site_moments_μB": {"U": [1.92, -1.92]}, "with_spin_orbit": {"sizes_of_spin_moments_μB": {"U": 1.78}}, "without_it_on_the_same_k_points": {"sizes_of_spin_moments_μB": {"U": 1.92}}, "list_of_orders_from_another_structure_or_filling": [{"order": "the ground state's order (spins opposed in 2/3 of the U–U pairs at 8.16 Å and 2/3 at 9.10 Å)", "energy_meV_per_magnetic_atom": -321}, {"order": "spins opposed in 2/3 of the U–U pairs at 8.16 Å and 1/3 at 9.10 Å", "energy_meV_per_magnetic_atom": -320}, {"order": "spins opposed in none of the U–U pairs at 8.16 Å and all at 9.10 Å", "energy_meV_per_magnetic_atom": -137}, {"order": "parallel spins", "energy_meV_per_magnetic_atom": 0}]}, "structure": {"cell": {"a": 8.178, "c": 23.296}, "sites": [["Rb", "9d", 0.5, 0, 0.5], ["Bi", "9e", 0.5, 0, 0], ["U", "3a", 0, 0, 0], ["S", "6c", 0, 0, 0.2659], ["S", "18h", 0.1609, 0.8391, 0.0645]], "relaxed_in": "r²SCAN+rVV10", "starting_structure": "a calculated one from the Alexandria database"}, "ground_state": {"method": "r²SCAN+rVV10", "program": "dft", "energy_above_hull_meV_per_atom": 3}, "notes_on_the_results": {"notes": ["By their coarse meshes of k-points, the list's energies can be several meV off.", "Spins are opposed in 2/3 of the U–U pairs at 8.18 Å and in 2/3 at 9.09 Å. The spins form alternating (012) layers, 6.1 Å apart. With its spins parallel, the net moment is 2.00 μB per formula unit, which counts the spin outside the spheres too.", "This is the lowest state found from seven collinear starts. The list's distances and energies, per U, are from rougher runs with fewer k-points, on the structure to which parallel spins first relaxed. With the two compared states relaxed and with the full k-points, this state lies 0.9 meV per U below parallel spins. The list leaves out the state without moments, which lies at +749. In the list, the states at −137 and 0 are metals.", "Parallel spins gain 324 meV per U on leaving the crystal's symmetry, under which the electrons share a degenerate level's orbitals equally. That comes from filling some of those orbitals rather than others, together with the distortion, and mostly from the filling if the atoms hardly move. The comparison of the orders allows for it.", "Spin–orbit coupling, which the search of orders leaves out, splits an f shell's levels by itself, so the real crystal may gain nothing by distorting.", "In its magnetic order, a distortion strains the crystal by up to 0.2%, which is averaged out in the structure that is given.", "The list is from before parallel spins gained 324 meV per U, so its differences hold much of that gain, and aren't couplings of the spins."]}}